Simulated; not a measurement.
{"formula": "NaMnF3", "space_group": "Pnma", "property": "relaxed structure and ground state", "method": {"name": "r²SCAN", "program": "dft", "in_general": "The crystal is relaxed with density functional theory in a plane-wave PAW code, using r²SCAN, a meta-GGA functional, with spin. DFT starts from a learned potential's guess (PET-MAD or PET-OMat) where that lies near the starting structure, and from the starting structure too where the guess goes far. A few collinear magnetic orders are tried wherever a moment survives, and the relaxation keeps the starting symmetry unless such an order lowers it. All this is at 0 K, for perfectly ordered crystals, without zero-point energy, spin–orbit coupling, a Hubbard U or long-range dispersion forces."}, "structure": {"cell": {"a": 5.746, "b": 7.952, "c": 5.495}, "sites": [["Na", "4c", 0.0616, 0.25, 0.5187], ["Mn", "4a", 0, 0, 0], ["F", "4c", 0.444, 0.25, 0.3764], ["F", "8d", 0.1959, 0.5652, 0.309]], "relaxed_in": "r²SCAN", "starting_structure": "a measured one from the Crystallography Open Database", "before_relaxation": {"space_group": "Pnma", "cell": {"a": 5.747, "b": 8.004, "c": 5.548}, "sites": [["Na", "4c", 0.0532, 0.25, 0.4926], ["Mn", "4a", 0, 0, 0], ["F", "4c", 0.4466, 0.25, 0.3792], ["F", "8d", 0.1935, 0.5578, 0.3124]]}}, "values": {"volume_Å3_per_atom": 12.55, "density_g_per_cm3": 3.57, "formation_energy_eV_per_atom": -2.935, "cohesive_energy_eV_per_atom": 4.32, "band_gap_eV": 3.15, "least_direct_gap_eV": 3.26, "magnetic_order": "antiferromagnetic", "net_spin_moment_μB_per_formula_unit": 0.0, "largest_atomic_spin_moment_μB": 4.22}, "measured": ["Measured at an unlisted temperature: a = 5.747 Å, b = 8.004 Å and c = 5.548 Å (Ricerca Scientifica 39, 21, 1969; COD 1527946). The relaxed volume is 1.6% smaller. In the measured cell, the relaxed fractional coordinates put every atom within 0.16 Å of its measured place."], "notes_on_the_results": {"notes": ["Relaxed NaMnF₃: space group Pnma, 20 atoms in the primitive cell, 12.55 Å³ per atom, 3.57 g/cm³", "Neighbours: Na has 8 F at 2.27 to 2.86 Å [1 more F at 3.39 Å]. Mn has 6 F (4 at 2.10 and 2 at 2.13 Å) [MnF₆ octahedron, angles 87 to 93°]. F1 has 2 Mn at 2.13 Å and 2 Na at 2.27 and 2.33 Å. F2 has 2 Mn at 2.10 Å and 3 Na (1 at 2.29, 1 at 2.58 and 1 at 2.86 Å). The shortest Na–Mn distance is 3.21 Å, Na–Na 3.84 Å and Mn–Mn 3.98 Å.", "Formation energy: −2.935 eV per atom, from bcc Na (space group Im-3m), antiferromagnetic δ-Mn (space group Im-3m, lower in r²SCAN than its usual form) and F₂ molecules.", "Magnetism: antiferromagnetic, with no net moment. Spins are opposed in all of the Mn–Mn pairs at 3.98 Å and in none at 5.49 Å. The spins form alternating (110) layers, 2.3 Å apart. The pairs that F bridges at over 140° are Mn–F–Mn at 3.98 Å (142°), all opposed. The moments within atomic spheres, whose radii are about 0.4 of each atom's shortest bond and so grow with it, are Mn ±4.22 μB.", "This is the lowest state found from 17 collinear starts. On the structure relaxed from parallel spins, rougher runs with fewer k-points give the states these energies in meV per Mn, by the share of Mn–Mn pairs that are opposed: this order (all at 3.98 Å, none at 5.49 Å and none at 5.62 Å), −37; 5/6 at 3.98 Å, none at 5.49 Å and half at 5.62 Å, −31; 2/3 at 3.98 Å, none at 5.49 Å and all at 5.62 Å, −26; 2/3 at 3.98 Å, none at 5.49 Å and half at 5.62 Å, −24; parallel, 0. With the full k-points, and relaxed only where that promised a gain, this state lies 37 meV per Mn below parallel spins. This order promised next to none, so its structure is the one to which the parallel start relaxed. The list leaves out further states, from −24 up.", "Band gap (r²SCAN): 3.15 eV, indirect, from the zone-boundary point k = (0, 0.5, 0.5) to Γ. The least direct gap is 3.26 eV, at Γ. Here k is in the reciprocal axes of the conventional cell."]}, "run_times": {"this_calculation": ["r²SCAN single point, 16 runs (spin-polarised): from 7 s (20 atoms, 24 k-points, light settings) to 36 s (40 atoms, 12 k-points, light settings) on 4 vCPUs, summing to 4.6 min.", "r²SCAN single point, 6 runs (spin-polarised): from 6 s (40 atoms, 16 k-points, light settings) to 11 s (20 atoms, 150 k-points) on 16 vCPUs, summing to 48 s.", "r²SCAN relaxation (20 atoms, 36 k-points, spin-polarised, 6 steps): 9 s on 16 vCPUs (Intel Xeon).", "r²SCAN single point with band energies, 2 runs (20 atoms, 150 k-points, spin-polarised): 12 s (bands at 20 k-points) and 16 s (bands at 93 k-points) on 16 vCPUs (AMD EPYC).", "Together these used 41 vCPU-minutes."]}}